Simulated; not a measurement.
{"formula": "Rb3As2", "space_group": "C2/c", "property": "band gap", "method": {"name": "HSE06, without phonons or spin–orbit coupling", "program": "dft", "known_error": "We have no test on such magnets, and in our tests on 44 magnetic insulators of 3d metals HSE06 missed the measured gap by 0.7 eV on average."}, "notes": ["Coordinates of k are in the reciprocal axes of the conventional cell."], "caution": "The crystal's structure or ground state is in some doubt; see the notes after the results.", "structure": {"cell": {"a": 8.995, "b": 9.05, "c": 9.068, "beta": 103.93}, "sites": [["Rb", "4e", 0, 0.1674, 0.25], ["Rb", "8f", 0.2162, 0.4565, 0.9861], ["As", "8f", 0.0865, 0.2198, 0.6677]], "relaxed_in": "r²SCAN+rVV10", "starting_structure": "a calculated one, made by putting other elements into a structure from the Materials Project or the Crystallography Open Database and relaxing it with the learned potential PET-OMat"}, "values": {"band_gap_eV": 0.16, "gap_type": "direct", "valence_top_at": "zone-boundary point k = (0, 1, 0)", "conduction_bottom_at": "zone-boundary point k = (0, 1, 0)", "least_direct_gap_eV": 0.16, "sizes_of_the_largest_moments_within_atomic_spheres_μB": {"As": 0.16}}, "ground_state": {"method": "r²SCAN+rVV10", "program": "dft", "energy_above_hull_meV_per_atom": 19, "band_gap_eV": 0.0, "magnetic_order": "ferromagnetic", "kind_of_order_is_decided_in_this_method": false}, "notes_on_the_results": {"notes": ["Both edges belong to the minority spin.", "The remaining notes are on the crystal's structure and ground state.", "The magnetic order is undecided, since a rougher run with opposed spins, which are slight within the atomic spheres, ended near or below parallel spins and wasn't followed up. DFT often gives a metal weak moments that the real one lacks, so this one's may not be real."]}, "run_times": {"this_property": ["HSE06 single point with band energies, 2 runs (10 atoms, 45 k-points, spin-polarised): 67 s (bands at 5 k-points) and 99 s (bands at 13 k-points) on 16 vCPUs (Intel Xeon)."]}}